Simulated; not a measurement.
{"formula": "ZnGa2Se4", "space_group": "P-42m", "property": "point defect", "of": {"defect": "Mg on Ga's site"}, "method": {"name": "r²SCAN supercell at one k-point, searched from several starting structures in PBEsol, corrected for its size, and set against HSE06's band edges", "program": "VASP 6.6.1, with our DFT code for the band edges and the permittivity, and pydefect 0.10.1 for the correction", "known_error": "Twenty-four acceptors' levels were 0.26 eV from measured ones on average, and mostly too deep, and localised holes were up to 0.8 eV too deep; formation energies were 0.5 eV off for Schottky and Frenkel pairs, nearly all in halides, and a like calculation of neutral oxygen vacancies was 0.8 eV off."}, "notes": ["Charges from +1 to −1 were calculated, in a supercell of 56 atoms whose images lie 11.3 Å apart. There, at one mean-value k-point, away from Γ, VASP relaxed eight defect structures with PBEsol, and then, with r²SCAN, the best at each charge that the defect held. A relaxation stops, often at its first step in the second functional, once it is predicted to gain under 4 meV more in the first or 8 meV in the second, and that gain is counted. One that runs out of steps may have up to 50 meV left. The size correction (after Kumagai and Oba) uses a static permittivity of 9.9 to 10.2 by axis.", "Only the nearest neighbours are listed, so longer bonds may be left out.", "The remaining notes are on the crystal's structure and ground state.", "The gap in r²SCAN is typically 20 to 30% too narrow, by our tests."], "caution": "The crystal's structure or ground state is in some doubt; see the notes after the results.", "structure": {"cell": {"a": 5.463, "c": 5.635}, "sites": [["Zn", "1a", 0, 0, 0], ["Ga", "2f", 0.5, 0, 0.5], ["Se", "4n", 0.2659, 0.2659, 0.2394]], "relaxed_in": "r²SCAN", "starting_structure": "a calculated one from the Alexandria database"}, "values": {"host_band_gap_eV": 2.17, "stable_charges": [0, -1], "further_charges_may_be_stable": true, "transition_levels": [{"charges": "0/-1", "above_valence_band_eV": 0.49, "below_conduction_band_eV": 1.68, "kind": "hole localised at the defect"}], "formation_energy_with_fermi_level_at_valence_band_top_eV": {"0": 1.03, "-1": 1.53}, "formation_energy_with_fermi_level_in_mid_gap_eV": 0.44, "growth_for_these_energies": {"favours_the_defect": "most", "chemical_potentials_from_elements_at_0_K_eV": {"Mg": -2.91, "Ga": -1.77}, "in_equilibrium_with": ["solid ZnSe from the Materials Project", "solid MgSe from the Materials Project", "solid MgSe₂ from the Materials Project"]}, "unpaired_electrons": {"0": 1, "-1": 0}, "capture_of_a_carrier": {"charge_before": 0, "captures": "electron", "zero_phonon_line_eV": 1.68, "relaxation_energy_eV": 0.43, "mean_phonon_energy_meV": 20, "huang_rhys_factor": 21.8, "classical_barrier_to_nonradiative_capture_eV": 0.92, "emission_peak_if_radiative_eV": 1.25, "emission_width_at_300_K_eV": 0.36}}, "ground_state": {"method": "r²SCAN", "program": "our DFT code", "energy_above_hull_meV_per_atom": 9, "magnetic_order": "none"}, "notes_on_the_results": {"notes": ["Aligned by the mean electrostatic potential, HSE06's valence-band top lies 0.29 eV below r²SCAN's, and its conduction-band bottom 0.22 eV above r²SCAN's, whose gap is 1.67 eV with the supercell's settings. Unless it is said below, a deep level stays put while those edges move, so its depth changes by that edge's shift.", "At the level (0/−1) the hole is localised on a pair of Se that were 4.11 Å apart. Its energy is taken from the orbital that it empties, in the distorted cell with that orbital filled, since r²SCAN would spread it out, and moves with the valence-band top from r²SCAN to HSE06. It isn't known whether the defect can turn positive, since no starting structure put a second hole into the first one's distortion.", "At a charge of −1, it has 4 Se at 2.55 Å, where Ga had 4 Se at 2.43 Å. At a charge of 0 the defect has the localised hole. It is shared by two Se, which close from 4.11 to 3.72 Å and hold 45% and 22% of its orbital.", "At a charge of 0 the defect can capture an electron from the conduction-band bottom, which frees 1.68 eV. The atoms then move, by 4.1 amu^½ Å in mass-weighted distance, and give 0.43 eV to phonons, so the emission peaks at 1.25 eV. Of that relaxation, 0.10 eV is the correction for the cell's size, mostly for the ions' polarisation beyond it. The motion and its forces are only those within the cell. By the forces that set off that motion, the phonons' mean energy is 20 meV, and so the Huang–Rhys factor is 22. That makes the band 0.21 eV wide at half its height in the cold, and 0.36 eV at 300 K. The two states' parabolas cross 0.92 eV up, which is the classical barrier to capture without light. Any error in HSE06's gap passes into these energies. Stiff modes rule the phonons' mean energy, so the Huang–Rhys factor is a lower bound. In our tests in GaN, this method's emission peaks were 0.15 to 0.9 eV too low.", "With the Fermi level less than 0.65 eV below the conduction-band bottom its energy is below zero, so it would form until it had pushed the Fermi level back.", "The remaining notes are on the crystal's structure and ground state.", "The crystal lies 9 meV per atom above another structure of this formula, one from the Materials Project in space group I-4."]}, "run_times": {"this_property": ["Our DFT code, r²SCAN single point (7 atoms, 54 k-points): 7 s on 4 vCPUs (Intel Xeon).", "Our DFT code, HSE06 single point with band energies, 2 runs (7 atoms, 54 k-points, bands at 1 k-point): 20 to 42 s each on 16 vCPUs.", "Our DFT code, r²SCAN single point with band energies (7 atoms, 108 k-points, bands at 4 k-points): 8 s on 4 vCPUs (Intel Xeon).", "Our DFT code, r²SCAN DFPT Γ-point phonons, permittivity and Born charges with their ground state (7 atoms, 5×5×5 k-mesh, further k-points of its own for the field's response): 29 s on 16 vCPUs (AMD EPYC).", "pydefect, finite-size charge corrections, 11 runs: 2 s each on 4 vCPUs (AMD EPYC), summing to 22 s.", "Its runs, timed or not, include those on the perfect crystal, and any on an element, but not those behind its hull of competing phases."]}}